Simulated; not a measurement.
{"formula": "YCd2SbO6", "space_group": "R3", "property": "relaxed structure and formation energy", "method": {"name": "r²SCAN", "program": "dft", "known_error": "On oxides and halides in our tests, it missed measured formation enthalpies by 0.07 eV per atom and volumes by 1% on average. Its competing phases and elements may have used any of our builds. Put on one zero, their energies agreed within 0.13 meV per atom in nine of ten, but about one magnetic run in fifty ended in another state."}, "notes": ["A learned potential took the relaxation's first steps, and DFT finished it. No distortion of lower symmetry was looked for, except any that an order of spins or orbitals brings, so the crystal may be unstable against one.", "The values with spin–orbit coupling rest on a further run, with no atom moved. All the others leave it out.", "The hull is built from a list of measured and predicted phases of these elements, in the same method. Most of those were relaxed by a learned potential and then loosely by DFT, which in a few left the potential's cell as it was.", "In our tests the cohesive energies of 22 transition metals missed by 0.4 eV per atom on average, and a compound carries its elements' errors in proportion.", "A label such as Cd1 counts that element's sites, in the structure's order.", "Our list of phases has no other structure of this formula, so none was compared.", "The gap in r²SCAN is typically 20 to 30% too narrow, by our tests."], "values": {"formation_energy_eV_per_atom": -2.087, "energy_above_hull_meV_per_atom": 6, "cohesive_energy_eV_per_atom": 4.67, "band_gap_eV": 2.51, "gap_is_direct": true, "least_direct_gap_eV": 2.51, "density_g_per_cm3": 6.7, "volume_Å3_per_atom": 13.17, "magnetic_order": "none", "formation_energy_with_spin_orbit_eV_per_atom": -2.081, "band_gap_with_spin_orbit_eV": 2.49, "least_direct_gap_with_spin_orbit_eV": 2.49, "dimensions_of_bonding": 3, "is_polar": true, "nearest_neighbours_Å": {"Sb–O": 1.99, "Cd–O": 2.21, "Y–O": 2.21}, "neighbours": {"Y": "6 O (3 at 2.21 and 3 at 2.31 Å) [YO₆ octahedron, angles 84 to 98°]", "Cd1": "6 O (3 at 2.21 and 3 at 2.53 Å)", "Cd2": "6 O (3 at 2.24 and 3 at 2.53 Å)", "Sb": "6 O (3 at 1.99 and 3 at 2.01 Å) [SbO₆ octahedron, angles 85 to 95°]", "O1": "1 Sb at 2.01 Å, 2 Cd at 2.21 and 2.53 Å and 1 Y at 2.21 Å", "O2": "1 Sb at 1.99 Å, 2 Cd at 2.24 and 2.53 Å and 1 Y at 2.31 Å"}, "shortest_distances_of_other_pairs_Å": {"Cd–Sb": 3.24, "Y–Cd": 3.25, "Y–Sb": 3.99, "Cd–Cd": 4.0}, "lowest_mixture_of_other_formulas": [{"formula": "Cd2Sb2O7", "space_group": "Fd-3m", "share_of_atoms": 0.367, "formation_energy_eV_per_atom": -1.547, "structure_is_from": "the Materials Project"}, {"formula": "Y3SbO7", "space_group": "Cmcm", "share_of_atoms": 0.367, "formation_energy_eV_per_atom": -3.247, "structure_is_from": "the Materials Project"}, {"formula": "CdO", "space_group": "Fm-3m", "share_of_atoms": 0.267, "formation_energy_eV_per_atom": -1.257, "structure_is_from": "the Materials Project"}], "energy_above_that_mixture_meV_per_atom": 6}, "structure": {"cell": {"a": 5.599, "c": 14.551}, "sites": [["Y", "3a", 0, 0, 0], ["Cd", "3a", 0, 0, 0.2231], ["Cd", "3a", 0, 0, 0.7279], ["Sb", "3a", 0, 0, 0.5055], ["O", "9b", 0.0297, 0.7352, 0.5913], ["O", "9b", 0.0584, 0.3441, 0.1003]], "relaxed_in": "r²SCAN", "before_relaxation": {"source": "a calculated one from the Alexandria database", "space_group": "R3", "cell": {"a": 5.665, "c": 14.772}, "sites": [["Y", "3a", 0, 0, 0], ["Cd", "3a", 0, 0, 0.2224], ["Cd", "3a", 0, 0, 0.7281], ["Sb", "3a", 0, 0, 0.5057], ["O", "9b", 0.0309, 0.7354, 0.5913], ["O", "9b", 0.0588, 0.3435, 0.1002]]}}, "notes_on_the_results": {"notes": ["Through its 6 O, Y shares a face with 1 Cd, edges with 3 Cd, and corners with 3 Cd and 6 Sb. Through its 6 O, Cd1 shares a face with 1 Y, edges with 3 Sb, and corners with 3 Y and 6 Cd (Cd–O–Cd 114 to 119°). Through its 6 O, Cd2 shares a face with 1 Sb, edges with 3 Y, and corners with 6 Cd (Cd–O–Cd 114 to 119°) and 3 Sb. Through its 6 O, Sb shares a face with 1 Cd, edges with 3 Cd, and corners with 6 Y and 3 Cd.", "The formation energy is relative to hcp Y (ferromagnetic in r²SCAN, unlike the real metal; the moments lower that metal by about 40 meV per Y atom), hcp Cd, rhombohedral Sb and O₂ molecules.", "No moments survive from a start with parallel spins.", "The band gap is direct, at Γ."]}, "run_times": {"relaxation_and_ground_state": ["The learned potential PET-MAD, first guess at the structure, which DFT may not use (10 atoms): 14 s on 4 vCPUs (Intel Xeon).", "r²SCAN single point, 3 runs (10 atoms): from 9 s (4×4×4 k-mesh) to 24 s (7×7×7 k-mesh) on 4 vCPUs (Intel Xeon), summing to 49 s.", "r²SCAN relaxation (10 atoms, 4×4×4 k-mesh, 5 steps): 17 s on 4 vCPUs (Intel Xeon).", "r²SCAN single point with band energies, 2 runs (10 atoms, 4×4×4 k-mesh): 9 s (bands at 3 k-points) and 17 s (bands at 88 k-points) on 4 vCPUs (Intel Xeon).", "r²SCAN+SOC single point with band energies (10 atoms, 4×4×4 k-mesh, bands at 7 k-points): 28 s on 4 vCPUs (Intel Xeon).", "Together these used 8.9 vCPU-minutes."]}}